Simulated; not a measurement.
{"material": "AgMg(110) on Ti-ended Ti₂AlN(0001) (211 MAX structure)", "family": "metal films on conducting carbides and nitrides", "design": {"metal": "AgMg(110)", "substrate": "Ti2AlN(0001):Ti"}, "interface": "AgMg(110) on Ti-ended Ti₂AlN(0001) (211 MAX structure)", "metal_structure": "caesium chloride", "model": "A clean film on a clean face, at 0 K. It is strained to a common cell with at least six of its atoms to a layer, and never to a smaller one or a multiple of that, even where the two lattices match, so it usually meets the face at many different sites. The work of adhesion is the work to part them, or twice the metal's surface energy if that is less. The contact angle follows from it by the Young–Dupré equation.", "method": "r²SCAN+rVV10 with PAW at 450 eV, in the DFT code. The learned potential PET-MAD searched for the face's reconstruction and the film's placing, and DFT relaxed the lowest that it found, with the ceramic's lower half held and the film's outer layers rigid. There is no dipole correction. Each material's crystal and surface energy, and an insulator's band edges, were calculated once beforehand, and aren't among this design's timed runs.", "check_against_measurements": {"summary": "The work of adhesion was compared with published wetting, mostly read at second hand (Samsonov 1980, Xiao 1996, Nicholas 1998, Frage 2002, and others). Nearly all is of liquid drops, whose works were divided by 0.78, the median ratio of the liquids' measured tensions to the calculated surface energies. Only six pairs on these crystals were scored, too few for a verdict. Changes between Ag, Cu, Co and Ni on TiN were 0.89 J/m² off, against 1.68 for predicting none. The one change of substrate was 2.7 J/m² off, against a single doubtful angle for Co on ZrN, so the least change is supported only for a change of metal. On TiN and TiC, Ag, Cu, Co and Sn came out 0.5 to 1.2 J/m² too high. Pairs that reacted in the laboratory or were disputed were left out, though some are allowed here, such as Co on TiC. The angle was not scored, and the height is unchecked. Those six are all on the rock salt structure. Two that were found later, Cu on Mo₂C and Ag on Ti₂SnC, were missed by 0.1 and 0.2 J/m². The second was calculated to wet fully, so its value is just twice silver's surface energy. The other structures are unchecked, as are films of Sb, Bi and compounds.", "properties": {"work of adhesion": {"bar": "missed, with an error in a change of 1.30 J/m² where at most 0.45 was allowed, on 4 independent changes where 8 were needed", "least_change_taken_as_resolved": "1.5 J/m²"}}}, "warnings": ["This face's ending names its highest atoms, or an ionic crystal's highest cation, which needn't make up its whole outer plane.", "The film is perfectly ordered, and none of its elements is let gather at a face. Its contact angle is only formal."], "caution": "Some of these results are doubtful; see the notes after them.", "work_of_adhesion_J_per_m2": 2.18, "work_to_part_J_per_m2": 3.19, "work_to_part_before_sides_relax_J_per_m2": 3.46, "work_to_part_by_PET_MAD_J_per_m2": 3.0, "given_back_as_sides_relax_J_per_m2": {"film": 0.26, "ceramic": 0.01}, "contact_angle_degrees": 0, "metal_surface_energy_J_per_m2": 1.09, "ceramic_surface_energy_mean_of_both_faces_J_per_m2": 2.55, "first_layer_above_highest_ceramic_atom_angstrom": 2.4, "first_layer_to_nearest_ceramic_atom": {"Ag–Al": {"least_angstrom": 7.0, "mean_angstrom": 7.08, "film_atoms": 5, "film_atoms_near_the_least": 5, "near_means_within_angstrom": 0.35}, "Ag–Ti": {"least_angstrom": 2.81, "mean_angstrom": 2.86, "film_atoms": 5, "film_atoms_near_the_least": 5, "near_means_within_angstrom": 0.35}, "Ag–N": {"least_angstrom": 3.77, "mean_angstrom": 3.84, "film_atoms": 5, "film_atoms_near_the_least": 5, "near_means_within_angstrom": 0.35}, "Mg–Al": {"least_angstrom": 7.2, "mean_angstrom": 7.22, "film_atoms": 5, "film_atoms_near_the_least": 5, "near_means_within_angstrom": 0.35}, "Mg–Ti": {"least_angstrom": 2.94, "mean_angstrom": 2.97, "film_atoms": 5, "film_atoms_near_the_least": 5, "near_means_within_angstrom": 0.35}, "Mg–N": {"least_angstrom": 3.93, "mean_angstrom": 3.96, "film_atoms": 5, "film_atoms_near_the_least": 5, "near_means_within_angstrom": 0.35}}, "in_the_top_angstrom_of_a_cell_of_the_bare_face": "1 Ti", "area_angstrom2": 76.4, "film_principal_strains": [0.0475, -0.0452], "angle_as_laid_between_film_shortest_in_plane_bond_and_face_shortest_repeat_degrees": 15.3, "k_mesh": [4, 3, 1], "crystals": ["Ti₂AlN is indexed in P63/mmc, with a = 2.971 Å, c = 13.601 Å, as DFT relaxed it. It started from the Materials Project's entry mp-4978, which PET-MAD relaxed first.", "AgMg is indexed in Pm-3m, with a = 3.288 Å, as DFT relaxed it. It started from the Crystallography Open Database's entry 1509456, which PET-MAD relaxed first."], "structure_relaxed_by_PET_MAD": {"cell_angstrom": [[-1.485, 7.719, 0.0], [-8.913, -5.146, 0.0], [0.0, 0.0, 31.955]], "elements": ["Al", "Al", "Al", "Al", "Al", "Al", "Al", "Al", "Al", "Al", "Ti", "Ti", "Ti", "Ti", "Ti", "Ti", "Ti", "Ti", "Ti", "Ti", "N", "N", "N", "N", "N", "N", "N", "N", "N", "N", "Ti", "Ti", "Ti", "Ti", "Ti", "Ti", "Ti", "Ti", "Ti", "Ti", "Al", "Al", "Al", "Al", "Al", "Al", "Al", "Al", "Al", "Al", "Ti", "Ti", "Ti", "Ti", "Ti", "Ti", "Ti", "Ti", "Ti", "Ti", "N", "N", "N", "N", "N", "N", "N", "N", "N", "N", "Ti", "Ti", "Ti", "Ti", "Ti", "Ti", "Ti", "Ti", "Ti", "Ti", "Mg", "Mg", "Mg", "Mg", "Mg", "Ag", "Ag", "Ag", "Ag", "Ag", "Mg", "Mg", "Mg", "Mg", "Mg", "Ag", "Ag", "Ag", "Ag", "Ag", "Mg", "Mg", "Mg", "Mg", "Mg", "Ag", "Ag", "Ag", "Ag", "Ag", "Mg", "Mg", "Mg", "Mg", "Mg", "Ag", "Ag", "Ag", "Ag", "Ag"], "positions_angstrom": [[-7.427, -0.858, 5.5], [-8.913, 1.715, 5.5], [-4.456, -0.858, 5.5], [-5.942, 1.715, 5.5], [-7.427, 4.288, 5.5], [-2.971, 1.715, 5.5], [-4.456, 4.288, 5.5], [-8.913, -3.431, 5.5], [-1.485, 4.288, 5.5], [-2.971, 6.861, 5.5], [-5.942, -1.715, 7.725], [-7.427, 0.858, 7.725], [-2.971, -1.715, 7.725], [-4.456, 0.858, 7.725], [-5.942, 3.43, 7.725], [-1.485, 0.858, 7.725], [-2.971, 3.43, 7.725], [-7.427, -4.288, 7.725], [-8.913, -1.715, 7.725], [-1.485, 6.003, 7.725], [-7.427, -2.573, 8.906], [-8.913, -0.0, 8.906], [-5.942, 5.146, 8.906], [-5.942, -0.0, 8.906], [-7.427, 2.573, 8.906], [-2.971, -0.0, 8.906], [-4.456, 2.573, 8.906], [-1.485, 7.718, 8.906], [-1.485, 2.573, 8.906], [-2.971, 5.146, 8.906], [-7.427, -0.858, 10.068], [-8.913, 1.715, 10.068], [-4.456, -0.858, 10.068], [-5.942, 1.715, 10.068], [-5.942, -3.43, 10.068], [-2.971, 1.715, 10.068], [-4.456, 4.288, 10.068], [-8.913, -3.43, 10.068], [-1.486, 4.288, 10.068], [-1.486, -0.858, 10.068], [-5.947, -1.716, 12.298], [-7.428, 0.857, 12.299], [-2.968, -1.716, 12.295], [-4.458, 0.861, 12.296], [-5.942, 3.431, 12.299], [-1.482, 0.863, 12.295], [-2.969, 3.44, 12.297], [-7.424, -4.289, 12.298], [-8.912, -1.708, 12.299], [-1.479, 6.004, 12.297], [-7.435, -0.865, 14.55], [-8.904, 1.706, 14.547], [-4.458, -0.863, 14.537], [-5.935, 1.71, 14.543], [-7.429, 4.275, 14.54], [-2.974, 1.725, 14.534], [-4.457, 4.293, 14.537], [-8.91, -3.425, 14.542], [-1.479, 4.3, 14.551], [-2.963, 6.861, 14.537], [-7.446, -2.578, 15.712], [-8.909, -0.004, 15.732], [-5.941, 5.141, 15.693], [-5.923, -0.015, 15.693], [-7.417, 2.558, 15.708], [-2.964, 0.002, 15.666], [-4.456, 2.572, 15.695], [-1.484, 7.729, 15.682], [-1.502, 2.581, 15.683], [-2.963, 5.172, 15.702], [-5.953, -1.755, 16.821], [-7.381, 0.828, 16.824], [-4.463, 6.019, 16.836], [-4.426, 0.841, 16.851], [-5.94, 3.427, 16.856], [-1.496, 0.869, 16.829], [-2.999, 3.471, 16.82], [-8.902, 3.418, 16.84], [-8.96, -1.734, 16.87], [-1.457, 6.047, 16.862], [-12.801, 4.967, 19.385], [-13.564, -0.538, 19.394], [-17.108, -3.781, 19.452], [-15.609, 1.818, 19.386], [-10.287, 3.433, 19.397], [-10.831, -0.068, 19.31], [-12.847, 2.236, 19.216], [-16.376, -1.012, 19.166], [-14.307, -3.191, 19.221], [-18.289, 1.236, 19.285], [-9.464, -0.645, 21.724], [-11.834, 1.404, 21.704], [-15.151, -2.139, 21.733], [-14.274, 3.484, 21.725], [-17.489, -0.065, 21.724], [-12.265, -1.411, 21.765], [-14.654, 0.663, 21.758], [-17.982, -2.852, 21.84], [-17.085, 2.762, 21.691], [-11.498, 4.213, 21.799], [-12.564, 5.362, 24.13], [-13.455, -0.298, 24.13], [-16.723, -3.9, 24.13], [-15.832, 1.76, 24.13], [-10.187, 3.304, 24.13], [-10.633, 0.474, 24.13], [-13.009, 2.532, 24.13], [-16.277, -1.07, 24.13], [-13.901, -3.128, 24.13], [-18.654, 0.988, 24.13], [-9.444, -0.555, 26.455], [-11.821, 1.503, 26.455], [-15.089, -2.099, 26.455], [-14.198, 3.561, 26.455], [-17.466, -0.041, 26.455], [-12.267, -1.327, 26.455], [-14.643, 0.731, 26.455], [-17.911, -2.871, 26.455], [-17.02, 2.789, 26.455], [-11.375, 4.333, 26.455]]}, "structure_relaxed_by_DFT": {"cell_angstrom": [[-1.485, 7.719, 0.0], [-8.913, -5.146, 0.0], [0.0, 0.0, 31.955]], "elements": ["Al", "Al", "Al", "Al", "Al", "Al", "Al", "Al", "Al", "Al", "Ti", "Ti", "Ti", "Ti", "Ti", "Ti", "Ti", "Ti", "Ti", "Ti", "N", "N", "N", "N", "N", "N", "N", "N", "N", "N", "Ti", "Ti", "Ti", "Ti", "Ti", "Ti", "Ti", "Ti", "Ti", "Ti", "Al", "Al", "Al", "Al", "Al", "Al", "Al", "Al", "Al", "Al", "Ti", "Ti", "Ti", "Ti", "Ti", "Ti", "Ti", "Ti", "Ti", "Ti", "N", "N", "N", "N", "N", "N", "N", "N", "N", "N", "Ti", "Ti", "Ti", "Ti", "Ti", "Ti", "Ti", "Ti", "Ti", "Ti", "Mg", "Mg", "Mg", "Mg", "Mg", "Ag", "Ag", "Ag", "Ag", "Ag", "Mg", "Mg", "Mg", "Mg", "Mg", "Ag", "Ag", "Ag", "Ag", "Ag", "Mg", "Mg", "Mg", "Mg", "Mg", "Ag", "Ag", "Ag", "Ag", "Ag", "Mg", "Mg", "Mg", "Mg", "Mg", "Ag", "Ag", "Ag", "Ag", "Ag"], "positions_angstrom": [[-7.427, -0.858, 5.5], [-8.913, 1.715, 5.5], [-4.456, -0.858, 5.5], [-5.942, 1.715, 5.5], [-7.427, 4.288, 5.5], [-2.971, 1.715, 5.5], [-4.456, 4.288, 5.5], [-8.913, -3.431, 5.5], [-1.485, 4.288, 5.5], [-2.971, 6.861, 5.5], [-5.942, -1.715, 7.725], [-7.427, 0.858, 7.725], [-2.971, -1.715, 7.725], [-4.456, 0.858, 7.725], [-5.942, 3.43, 7.725], [-1.485, 0.858, 7.725], [-2.971, 3.43, 7.725], [-7.427, -4.288, 7.725], [-8.913, -1.715, 7.725], [-1.485, 6.003, 7.725], [-7.427, -2.573, 8.906], [-8.913, -0.0, 8.906], [-5.942, 5.146, 8.906], [-5.942, -0.0, 8.906], [-7.427, 2.573, 8.906], [-2.971, -0.0, 8.906], [-4.456, 2.573, 8.906], [-1.485, 7.718, 8.906], [-1.485, 2.573, 8.906], [-2.971, 5.146, 8.906], [-7.427, -0.858, 10.068], [-8.913, 1.715, 10.068], [-4.456, -0.858, 10.068], [-5.942, 1.715, 10.068], [-5.942, -3.43, 10.068], [-2.971, 1.715, 10.068], [-4.456, 4.288, 10.068], [-8.913, -3.43, 10.068], [-1.486, 4.288, 10.068], [-1.486, -0.858, 10.068], [-5.945, -1.718, 12.298], [-7.426, 0.855, 12.298], [-2.971, -1.711, 12.294], [-4.46, 0.86, 12.293], [-5.944, 3.432, 12.298], [-1.482, 0.859, 12.294], [-2.968, 3.438, 12.294], [-7.424, -4.288, 12.297], [-8.912, -1.709, 12.297], [-1.483, 6.007, 12.296], [-7.429, -0.859, 14.544], [-8.909, 1.714, 14.534], [-4.462, -0.856, 14.528], [-5.943, 1.716, 14.538], [-7.429, 4.287, 14.543], [-2.972, 1.722, 14.518], [-4.458, 4.296, 14.525], [-8.906, -3.422, 14.527], [-1.484, 4.301, 14.539], [-2.969, 6.864, 14.535], [-7.434, -2.574, 15.722], [-8.913, 0.005, 15.718], [-5.944, 5.148, 15.701], [-5.937, -0.004, 15.713], [-7.422, 2.571, 15.718], [-2.969, 0.008, 15.693], [-4.456, 2.577, 15.695], [-1.48, 7.724, 15.698], [-1.487, 2.585, 15.69], [-2.974, 5.16, 15.714], [-5.943, -1.726, 16.854], [-7.414, 0.85, 16.846], [-4.475, 6.017, 16.834], [-4.441, 0.863, 16.832], [-5.927, 3.437, 16.854], [-1.475, 0.882, 16.814], [-2.981, 3.44, 16.82], [-8.91, 3.42, 16.843], [-8.931, -1.708, 16.865], [-1.48, 6.022, 16.864], [-13.3, 4.382, 19.304], [-13.408, -0.757, 19.36], [-17.714, -3.61, 19.341], [-15.061, 1.762, 19.352], [-10.267, 4.282, 19.35], [-10.514, -0.821, 19.206], [-11.942, 1.839, 19.106], [-16.31, -0.937, 19.235], [-14.767, -3.432, 19.188], [-17.903, 1.616, 19.202], [-9.332, -0.629, 21.726], [-11.753, 1.346, 21.754], [-15.064, -2.154, 21.711], [-14.264, 3.396, 21.874], [-17.355, 0.015, 21.73], [-12.13, -1.496, 21.718], [-14.538, 0.554, 21.76], [-17.888, -2.741, 21.851], [-17.003, 2.818, 21.628], [-11.49, 4.187, 21.775], [-12.531, 5.293, 24.123], [-13.422, -0.367, 24.123], [-16.69, -3.969, 24.123], [-15.799, 1.691, 24.123], [-10.154, 3.235, 24.123], [-10.6, 0.405, 24.123], [-12.976, 2.463, 24.123], [-16.244, -1.139, 24.123], [-13.868, -3.197, 24.123], [-18.621, 0.919, 24.123], [-9.411, -0.624, 26.448], [-11.788, 1.434, 26.448], [-15.056, -2.168, 26.448], [-14.165, 3.492, 26.448], [-17.433, -0.11, 26.448], [-12.234, -1.396, 26.448], [-14.61, 0.662, 26.448], [-17.878, -2.94, 26.448], [-16.987, 2.72, 26.448], [-11.342, 4.264, 26.448]]}, "work_of_adhesion_is_capped": "The calculated work to part is larger than the metal's own work of cohesion, so the work of adhesion is the latter. The work to part is the interface's, and a margin of under about 0.1 J/m² doesn't settle which would break first.", "notes_on_the_results": {"warnings": ["The first layer's atoms have moved sideways against one another by 1.0 Å in rms, so that layer has turned or rearranged under the rest of the film, and the results are for that structure. In PET-MAD this placing takes 3.00 J/m² to part, against a median of 3.00 for all 16.", "Relaxed from where they part, the two sides would give 3.40 J/m². The work to part is less, since a side lies lower when it's relaxed as it was first made."]}, "run_times": ["search of a film's placings with PET-MAD (120 atoms): 44 s on 16 vCPUs (AMD EPYC).", "r²SCAN+rVV10 relaxation of a slab, 5 runs (40 to 120 atoms): 30 to 3,065 s each on 16 vCPUs (AMD EPYC, Intel Xeon)."]}